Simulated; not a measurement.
{"formula": "Cs2AcUS4", "space_group": "P2/m", "property": "magnetic ground state among collinear orders", "method": {"name": "r²SCAN+rVV10", "program": "dft", "known_error": "On compounds of Ce, Yb and the actinides in our tests, it told rightly whether a magnet has a net moment or is an antiferromagnet in 29 of 41, and gave moments to 30 of 43 that have no magnetic order."}, "notes": ["The moments are spins alone, and a site's is that within a sphere whose radius is about 0.4 of its atom's shortest bond.", "The values with spin–orbit coupling rest on a further run, with no atom moved and the spins started along c. All the others leave it out. A small change in an actinide's spin doesn't show that the coupling matters little.", "A partly filled 5f shell has several states in r²SCAN, and a calculation can end in one that is up to 0.1 eV per atom above the lowest, with another gap and another ranking of the magnetic orders.", "The moments on uranium are the spins alone, without the orbital moment, which opposes the spin and is usually as large or larger. The real moments on uranium, and their order, may be quite different, or they may vanish.", "r²SCAN puts the filled 5f levels of uranium too high and the empty ones too low, so the real gap may be much wider than r²SCAN's."], "caution": "Some of these results are doubtful; see the notes after them.", "values": {"magnetic_order": "ferromagnetic", "kind_of_order_is_decided_in_this_method": false, "net_moment_μB_per_formula_unit": 3.0, "magnetisation_T": 0.13, "site_moments_μB": {"U": 2.62}, "with_spin_orbit": {"sizes_of_spin_moments_μB": {"U": 2.44}, "net_spin_moment_μB_per_formula_unit": 2.89}, "without_it_on_the_same_k_points": {"sizes_of_spin_moments_μB": {"U": 2.62}, "net_spin_moment_μB_per_formula_unit": 3.0}}, "structure": {"cell": {"a": 7.493, "b": 4.321, "c": 8.427, "beta": 107.23}, "sites": [["Cs", "1a", 0, 0, 0], ["Cs", "1e", 0.5, 0.5, 0], ["Ac", "1f", 0, 0.5, 0.5], ["U", "1g", 0.5, 0, 0.5], ["S", "2m", 0.2439, 0, 0.6933], ["S", "2n", 0.2834, 0.5, 0.3128]], "relaxed_in": "r²SCAN+rVV10", "starting_structure": "a calculated one from the Alexandria database"}, "ground_state": {"method": "r²SCAN+rVV10", "program": "dft", "energy_above_hull_meV_per_atom": 14}, "notes_on_the_results": {"notes": ["By their coarse meshes of k-points, the list's energies can be several meV off.", "The magnetic order is undecided, since the lowest states are too close to rank with confidence. One of them has opposed spins and no net moment, and the values are for another.", "This is the lowest state found from ten collinear starts. The list's distances and energies, per U, are from rougher runs with fewer k-points, on the structure relaxed from parallel spins. With the full k-points, and relaxed only where that promised a gain, the best other state lies 0.3 meV per U higher. The list leaves out further states, from +8.9 up."]}}